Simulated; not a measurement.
{"formula": "FePd5As", "space_group": "P4/mmm", "property": "magnetic moments under pressure", "method": {"name": "r²SCAN, from cells of slightly less and more volume with the shape and atoms relaxed, at 0 K", "program": "dft", "known_error": "In our tests of r²SCAN on three strongly magnetic metals, the net moment's fall with pressure was within 12% of the measured one in two of them, but three times too small in YFe₂, and in 29 crystals whose d ln m/d ln V was 1 or more, another meta-GGA found no magnetic order in half, and typically differed by a factor of two in the rest."}, "notes": ["The remaining notes are on the crystal's structure and ground state.", "r²SCAN can give a metal moments that are too large, or that the real one lacks, and can choose the wrong order."], "values": {"log_moment_slope_with_log_volume": 0.14, "hydrostatic_bulk_modulus_GPa": 172}, "structure": {"cell": {"a": 3.936, "c": 6.92}, "sites": [["Fe", "1a", 0, 0, 0], ["Pd", "1c", 0.5, 0.5, 0], ["Pd", "4i", 0, 0.5, 0.2772], ["As", "1d", 0.5, 0.5, 0.5]], "relaxed_in": "r²SCAN", "starting_structure": "a calculated one from the Open Quantum Materials Database"}, "ground_state": {"method": "r²SCAN", "program": "dft", "energy_above_hull_meV_per_atom": 0, "magnetic_order": "antiferromagnetic"}, "notes_on_the_results": {"notes": ["With 2% less and more volume (steps of 0.02 in ln V), and the shape and atoms relaxed, in the same magnetic order, the pressure changes by +3.61 and −3.25 GPa, which is a bulk modulus of 172 GPa. Each 1% of volume changes a by 0.33% and c by 0.34%.", "The integral of the spin density's size, which is 0.68 μB per atom, changes by −0.28% when squeezed and by +0.28% when stretched, so d ln m/d ln V is 0.14."]}, "run_times": {"this_property": ["r²SCAN relaxation in a fixed cell, 5 runs (14 atoms, 400 k-points, spin-polarised): from 13 s (1 step) to 36 s (3 steps) on 16 vCPUs, summing to 2.2 min."]}}